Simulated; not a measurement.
{"formula": "Sr3Mg2Cu2As4", "space_group": "P-3m1", "property": "surface energy and band edges", "of": {"face": "(0 1 -1 1)", "termination": "Sr (out of SrAs), with Cu at 0.73 Å, As (out of SrAs) at 1.66 Å and As at 1.94 Å beneath it as cut"}, "method": {"name": "r²SCAN on a slab, with HSE06 for the band edges that are marked so", "program": "dft", "known_error": "In our tests on ten faces, ionisation energies were on average 0.4 eV off in HSE06 and 0.8 in r²SCAN, and up to 1.1 and 1.7 too low (MgO), and seven faces' affinities 0.3 and 0.4 eV off on average, and up to 0.9 and 1.2; the surface energy is untested."}, "notes": ["The band edges given are the crystal's own.", "The surface stress is rough: in our test on one face of a metal, it went from 0.8 to 1.9 N/m with the mesh and the thickness.", "The cut isn't flat, but goes round some atoms.", "The cut breaks 11.3 Sr–As (3.18 to 3.27 Å), 2.8 Cu–As (2.49 Å) and 2.8 Mg–As (2.63 Å) bonds per nm², for the two new faces together.", "The slab is bare and stoichiometric. A learned potential (PET-OMat) chose its cut and starting positions, from which r²SCAN relaxed it, with its middle held. A reconstruction may have been missed."], "caution": "Some of these results are doubtful; see the notes after them.", "structure": {"cell": {"a": 4.317, "c": 15.979}, "sites": [["Sr", "1a", 0, 0, 0], ["Sr", "2c", 0, 0, 0.265], ["Mg", "2d", "1/3", "2/3", 0.4405], ["Cu", "2d", "1/3", "2/3", 0.867], ["As", "2d", "1/3", "2/3", 0.1325], ["As", "2d", "1/3", "2/3", 0.6113]], "relaxed_in": "r²SCAN", "starting_structure": "a calculated one from the Alexandria database", "slab": {"atoms": 55, "thickness_A": 18.2, "surface_cell": {"a": 4.32, "b": 16.55, "gamma": 97.5}}}, "values": {"surface_energy_J_per_m2": 0.95, "ionisation_energy_eV": 2.11, "electron_affinity_eV": 1.53, "ionisation_energy_hse06_eV": 2.21, "electron_affinity_hse06_eV": 1.21, "work_function_eV": 2.27, "gap_at_face_eV": 0.0, "tensile_surface_stress_averaged_over_directions_N_per_m": 0.0, "outer_atoms_move_out_from_slab_middle_A": {"Sr": -0.28}}, "ground_state": {"method": "r²SCAN", "program": "dft", "energy_above_hull_meV_per_atom": 7, "magnetic_order": "none"}, "notes_on_the_results": {"notes": ["The face has states of its own at the Fermi level. Moments or a larger reconstruction could open a gap and lower the energy.", "In the slab's middle the Fermi level lies 0.2 eV under the crystal's gap. In a thick crystal, charge would pass between the face and the inside and bend the bands, so the ionisation energy and the affinity may be too low by about as much.", "HSE06 was run on a mesh that is coarse for a slab with no gap, so its band edges are less sure.", "The remaining notes are on the crystal's structure and ground state.", "At its size, the gap in r²SCAN is typically 20 to 40% too narrow, by our tests, and can be under half the real one."]}, "run_times": {"this_property": ["The learned potential PET-OMat, first guess at the structure, which DFT may not use (11 atoms): 9 s on 4 vCPUs (AMD EPYC).", "The learned potential PET-OMat, screening and relaxations of candidate slabs, 4 runs (at most 128 atoms): from 21 s (1 face) to 4.9 min (13 faces) on 16 vCPUs, summing to 8.1 min.", "r²SCAN relaxation in a fixed cell (11 atoms, 36 k-points, cell with vacuum, 4 steps): 15 s on 4 vCPUs (AMD EPYC).", "r²SCAN relaxation in a fixed cell, 6 runs (cell with vacuum): from 11 s (22 atoms, 36 k-points, 2 steps) to 3.8 min (132 atoms, 6 k-points, 5 steps) on 16 vCPUs (AMD EPYC), summing to 11 min.", "r²SCAN single point, 6 runs: from 7 s (11 atoms, 16 k-points, cell with vacuum) to 30 s (11 atoms, 140 k-points) on 4 vCPUs (AMD EPYC), summing to 1.8 min.", "r²SCAN single point, 11 runs: from 16 s (22 atoms, 80 k-points) to 4.2 min (66 atoms, 52 k-points, cell with vacuum) on 16 vCPUs (AMD EPYC), summing to 18 min.", "r²SCAN single point with band energies, 2 runs (cell with vacuum): 15 s (22 atoms, 49 k-points, bands at 16 k-points) and 8.3 min (132 atoms, 8 k-points, bands at 14 k-points) on 16 vCPUs (AMD EPYC).", "r²SCAN single point with band energies (11 atoms, 98 k-points, bands at 1 k-point): 10 s on 4 vCPUs (AMD EPYC).", "HSE06 single point with band energies (11 atoms, 98 k-points, bands at 1 k-point): 30 s on 16 vCPUs (AMD EPYC).", "HSE06 single point with band energies (11 atoms, 98 k-points, bands at 1 k-point): 44 s on 16 vCPUs (AMD EPYC).", "HSE06 single point, 3 runs (cell with vacuum): from 15 s (11 atoms, 16 k-points) to 6.0 min (88 atoms, 2 k-points) on 16 vCPUs (AMD EPYC), summing to 11 min.", "Together these used 15 vCPU-hours.", "These runs were for 4 cuts of its faces together."]}}